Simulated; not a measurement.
{"formula": "BaSi(PO4)2", "space_group": "R-3m", "property": "spin–orbit splittings at the band edges", "method": {"name": "r²SCAN with spin–orbit coupling", "program": "dft", "known_error": "In our tests on 11 semiconductors with no atom heavier than tellurium, r²SCAN's split-off energies were typically 5% under the measured ones (in Carrier and Wei, arXiv:cond-mat/0403409), while its gaps are usually too narrow, and its spin splittings have had only one test against measurement (Sakano et al., arXiv:1205.3005)."}, "notes": ["The bands, and so the gap, were made self-consistent with spin–orbit coupling, with no atom moved.", "The crystal has an inversion, which with time reversal keeps every level twofold, so no band's spins are split.", "Coordinates of k are in the reciprocal axes of the conventional cell.", "The remaining notes are on the crystal's structure and ground state.", "The gap in r²SCAN is typically 20 to 30% too narrow, by our tests."], "caution": "The crystal's structure or ground state is in some doubt; see the notes after the results.", "structure": {"cell": {"a": 4.927, "c": 22.18}, "sites": [["Ba", "3a", 0, 0, 0], ["Si", "3b", 0, 0, 0.5], ["P", "6c", 0, 0, 0.2356], ["O", "6c", 0, 0, 0.3041], ["O", "18h", 0.1639, 0.8361, 0.4526]], "relaxed_in": "r²SCAN", "starting_structure": "a calculated one from the Alexandria database"}, "values": {"r²SCAN_gap_without_the_coupling_eV": 5.34, "r²SCAN_gap_with_the_coupling_eV": 5.33, "valence_top_at": "zone-boundary point k = (0, 0, 1.5)", "conduction_bottom_at": "Γ", "valence_spin_splitting_meV": 0, "valence_spin_splitting_coefficient_α_eV_Å": 0, "conduction_spin_splitting_meV": 0, "conduction_spin_splitting_coefficient_α_eV_Å": 0}, "ground_state": {"method": "r²SCAN", "program": "dft", "energy_above_hull_meV_per_atom": 106, "magnetic_order": "none"}, "notes_on_the_results": {"notes": ["Without the coupling, the valence edge at the zone-boundary point k = (0, 0, 1.5) has three levels within 6.1 meV. With it, the second pair of levels there lies 17 meV lower than the first, and the third 37 meV lower. The closest fit to one threefold level has a split-off energy of 28 meV. That doesn't count as a value, since the fit misses one of the levels by 6.8 meV.", "Without the coupling, the conduction edge isn't a threefold level that lies clear of the other bands, so it gets no split-off energy.", "The remaining notes are on the crystal's structure and ground state.", "The crystal lies 106 meV per atom above another structure of this formula, one from OQMD in space group C2/m."]}, "run_times": {"this_property": ["r²SCAN+SOC single point with band energies (12 atoms, 64 k-points, with a search for the band edges over many further k-points): 13 s on 16 vCPUs (AMD EPYC)."]}}